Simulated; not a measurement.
{"formula": "AgAsS", "space_group": "Pnma", "property": "phonon spectrum", "method": {"name": "harmonic phonons by finite displacements in r²SCAN", "program": "The DFT code for the forces and phonopy 4.13 for the interpolation, with our own scripts for the force constants and sums", "known_error": "In our tests of r²SCAN on insulators without moments, the highest optical frequency at Γ, without any longitudinal shift, was typically 1.3% from the measured one (91 crystals) and the entropy at 298 K 1.2% (62), with nine in ten within about 6 and 4%, but one soft polar mode was 30% too low."}, "notes": ["The force constants are from frozen waves at 8 distinct wavevectors, on a superlattice that is at least 7 Å across. The softest waves were calculated again with more k-points.", "On a superlattice under 10 Å across the displacements may be off by 5% or more, since it has few of the long waves on which they rest.", "The sums over the modes are given whether or not the crystal survives to each temperature, and leave out anharmonicity and thermal expansion.", "An instability between the calculated wavevectors could be missed, as could a weak one to a uniform strain.", "The Debye temperature is that of a Debye spectrum with the same mean frequency, and can lie far from the usual one, which rests on the sound waves.", "The dispersion's lines are in the reciprocal axes of the conventional cell, and run from Γ up to the wave that doubles the primitive cell. A point with * is interpolated, which is least sure for the lowest branches, and can make a real mode imaginary. On a superlattice under 10 Å across, a low mode with * can be off by half or more, as one was in our test of HfVGe. Without the LO–TO splitting, its longitudinal modes may be too low at ζ = 0, and any interpolated point is less sure.", "Wavevectors q are in the reciprocal axes of the conventional cell.", "The remaining notes are on the crystal's structure and ground state.", "r²SCAN puts Cu's and Ag's filled d levels too high, so such a compound's gap is typically 0.6 to 1.1 eV too narrow, and can close."], "caution": "Some of these results are doubtful; see the notes after them.", "values": {"has_imaginary_modes": false, "highest_frequency_cm-1": 394, "optical_frequencies_at_gamma_cm-1": [15, 31, 37, 38, 42, 43, 49, 62, 75, 76, 84, 99, 115, 133, 137, 147, 159, 167, 169, 184, 184, 227, 231, 231, 234, 234, 234, 274, 277, 368, 371, 380, 394], "frequencies_at_zone_boundary_cm-1": {"q = (1/2, 0, 0)": [11, 11, 26, 26, 32, 32, 46, 46, 52, 52, 58, 58, 76, 76, 112, 112, 135, 135, 153, 153, 168, 168, 184, 184, 229, 229, 231, 231, 235, 235, 275, 275, 371, 371, 390, 390], "q = (0, 0, 1/2)": [24, 24, 32, 32, 37, 37, 44, 44, 44, 44, 56, 56, 89, 89, 101, 101, 140, 140, 161, 161, 172, 172, 174, 174, 226, 226, 229, 229, 232, 232, 285, 285, 380, 380, 382, 382], "q = (1/2, 0, 1/2)": [24, 24, 32, 32, 33, 33, 44, 44, 48, 48, 53, 53, 91, 91, 101, 101, 142, 142, 159, 159, 172, 172, 174, 174, 227, 227, 228, 228, 232, 232, 285, 285, 381, 381, 381, 381], "q = (0, 1/2, 1/2)": [29, 29, 34, 34, 56, 56, 58, 58, 60, 60, 72, 72, 117, 117, 120, 120, 135, 135, 141, 141, 202, 202, 208, 208, 230, 230, 237, 237, 257, 257, 260, 260, 367, 367, 370, 370], "q = (0, 1/2, 0)": [31, 31, 38, 38, 47, 47, 51, 51, 69, 69, 70, 70, 114, 114, 119, 119, 137, 137, 144, 144, 202, 202, 203, 203, 232, 232, 235, 235, 258, 258, 262, 262, 370, 370, 371, 371], "q = (1/2, 1/2, 1/2)": [34, 34, 34, 34, 57, 57, 57, 57, 66, 66, 66, 66, 119, 119, 119, 119, 137, 137, 137, 137, 205, 205, 205, 205, 234, 234, 234, 234, 259, 259, 259, 259, 369, 369, 369, 369], "q = (1/2, 1/2, 0)": [35, 35, 35, 35, 49, 49, 49, 49, 70, 70, 70, 70, 117, 117, 117, 117, 140, 140, 140, 140, 202, 202, 202, 202, 233, 233, 233, 233, 260, 260, 260, 260, 370, 370, 370, 370]}, "dispersion_cm-1": {"(ζ, 0, 0)": {"ζ = 0": [0, 0, 0, 15, 31, 37, 38, 42, 43, 49, 62, 75, 76, 84, 99, 115, 133, 137, 147, 159, 167, 169, 184, 184, 227, 231, 231, 234, 234, 234, 274, 277, 368, 371, 380, 394], "ζ = 1/4*": [6, 13, 14, 27, 31, 34, 37, 42, 48, 51, 61, 71, 76, 78, 105, 115, 133, 136, 149, 157, 167, 168, 184, 184, 228, 231, 231, 233, 234, 235, 274, 276, 369, 372, 383, 394], "ζ = 1/2": [11, 11, 26, 26, 32, 32, 46, 46, 52, 52, 58, 58, 76, 76, 112, 112, 135, 135, 153, 153, 168, 168, 184, 184, 229, 229, 231, 231, 235, 235, 275, 275, 371, 371, 390, 390]}, "(0, ζ, 0)": {"ζ = 0": [0, 0, 0, 15, 31, 37, 38, 42, 43, 49, 62, 75, 76, 84, 99, 115, 133, 137, 147, 159, 167, 169, 184, 184, 227, 231, 231, 234, 234, 234, 274, 277, 368, 371, 380, 394], "ζ = 1/4*": [21, 25, 35, 37, 39, 43, 50, 56, 58, 62, 63, 77, 95, 96, 105, 114, 130, 136, 140, 153, 197, 200, 209, 214, 219, 220, 224, 228, 248, 249, 262, 263, 366, 370, 375, 385], "ζ = 1/2": [31, 31, 38, 38, 47, 47, 51, 51, 69, 69, 70, 70, 114, 114, 119, 119, 137, 137, 144, 144, 202, 202, 203, 203, 232, 232, 235, 235, 258, 258, 262, 262, 370, 370, 371, 371]}, "(0, 0, ζ)": {"ζ = 0": [0, 0, 0, 15, 31, 37, 38, 42, 43, 49, 62, 75, 76, 84, 99, 115, 133, 137, 147, 159, 167, 169, 184, 184, 227, 231, 231, 234, 234, 234, 274, 277, 368, 371, 380, 394], "ζ = 1/4*": [21, 22, 25, 28, 32, 40, 40, 41, 48, 52, 55, 59, 67, 87, 104, 117, 133, 140, 153, 161, 167, 171, 180, 180, 226, 228, 229, 232, 233, 235, 280, 281, 372, 375, 380, 391], "ζ = 1/2": [24, 24, 32, 32, 37, 37, 44, 44, 44, 44, 56, 56, 89, 89, 101, 101, 140, 140, 161, 161, 172, 172, 174, 174, 226, 226, 229, 229, 232, 232, 285, 285, 380, 380, 382, 382]}}, "density_of_states": {"bin_width_cm-1": 20, "percent_of_modes": [1, 12, 13, 9, 2, 7, 7, 5, 2, 3, 7, 12, 5, 4, 1, 0, 0, 0, 9, 2]}, "mean_frequency_cm-1": 160, "mean_frequency_by_element_cm-1": {"Ag": 72, "As": 169, "S": 240}, "debye_temperature_of_the_mean_frequency_K": 307, "widest_gap_cm-1": 81, "branch_groups": [{"branches": 32, "range_cm-1": [0, 285], "kinetic_energy_percent": {"Ag": 37, "As": 34, "S": 28}}, {"branches": 4, "range_cm-1": [366, 394], "kinetic_energy_percent": {"S": 74, "As": 26}}], "zero_point_energy_meV_per_atom": 29.8, "vibrational_free_energy_meV_per_atom": {"50 K": 28, "100 K": 22, "200 K": -3, "298 K": -39, "600 K": -191, "1000 K": -452}, "vibrational_entropy_J_per_K_mol_atoms": {"50 K": 7.9, "100 K": 16.9, "200 K": 30.3, "298 K": 39.3, "600 K": 56.1, "1000 K": 68.7}, "isochoric_heat_capacity_J_per_K_mol_atoms": {"50 K": 9.9, "100 K": 16.3, "200 K": 21.7, "298 K": 23.3, "600 K": 24.5, "1000 K": 24.8}, "isochoric_specific_heat_at_298_K_J_per_g_K": 0.325, "mean_on_site_force_constant_N_per_m": {"Ag": 49, "As": 164, "S": 126}, "rms_displacement_along_one_axis_at_298_K_Å": {"Ag": 0.183, "As": 0.125, "S": 0.146}, "rms_displacement_along_one_axis_at_0_K_Å": {"Ag": 0.055, "As": 0.046, "S": 0.057}, "rms_displacement_by_axis_at_298_K_Å": {"Ag": {"a": 0.167, "b": 0.213, "c": 0.167}, "As": {"a": 0.118, "b": 0.124, "c": 0.132}, "S": {"a": 0.126, "b": 0.157, "c": 0.152}}}, "structure": {"cell": {"a": 12.029, "b": 3.863, "c": 6.048}, "sites": [["Ag", "4c", 0.1651, 0.25, 0.066], ["As", "4c", 0.0105, 0.25, 0.3648], ["S", "4c", 0.3431, 0.25, 0.2902]], "relaxed_in": "r²SCAN", "starting_structure": "a calculated one from the Materials Project"}, "ground_state": {"method": "r²SCAN", "program": "dft", "energy_above_hull_meV_per_atom": 17, "magnetic_order": "none"}, "notes_on_the_results": {"notes": ["With so small a gap the electrons are smeared by 0.15 eV, as a metal's are, which can put some of them across it.", "The band gap in r²SCAN is too small for Born charges, so the LO–TO splitting is left out near Γ, and the top of each band of modes may be too low. So may the highest frequency, and any gap between the bands may be too wide or not be real.", "The zone's boundary is listed only where a wave doubles the cell. The softest mode there has 57% of its kinetic energy on Ag, 28% on As and 14% on S, and moves the atoms mostly along b."]}, "run_times": {"this_property": ["r²SCAN single point (12 atoms, 240 k-points): 36 s on 4 vCPUs (AMD EPYC).", "r²SCAN single point, 69 runs: from 20 s (12 atoms, 240 k-points) to 2.4 min (24 atoms, 256 k-points) on 16 vCPUs (AMD EPYC), summing to 86 min.", "phonopy, phonon spectrum and thermal properties from given force constants (12 atoms): 2 s on 4 vCPUs (AMD EPYC).", "phonopy, phonon density of states from given force constants (12 atoms): 2 s on 4 vCPUs (AMD EPYC).", "phonopy, phonon dispersion from given force constants (12 atoms): 1 s on 4 vCPUs (AMD EPYC).", "Together these used 23 vCPU-hours."]}}